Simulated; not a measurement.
{"formula": "CaLa2In2", "space_group": "P4/mbm", "property": "electric field gradients and quadrupole couplings", "method": {"name": "r²SCAN", "program": "dft", "known_error": "In our tests on 74 crystals, none a known magnet or with a U, 83 quadrupole couplings lay typically 10% from the measured ones, but small ones can be far off, and in four salts with nearly degenerate d orbitals Fe's Mössbauer splittings were mostly 1.6 to 3 times too large."}, "notes": ["The gradients are for atoms at rest. Vzz is the tensor's principal value of largest size. A coupling is the size of eQVzz/h, for the isotope's tabulated quadrupole moment Q (Stone, IAEA, INDC(NDS)-0833, 2021).", "Spin–orbit coupling is left out, which can move the gradients at and beside In. In our tests it moved some heavy elements' by next to nothing, and Bi's in Bi₂Se₃ by over half.", "The gradients are those of the magnetic state, whose order, uneven filling of the orbitals or slight distortion can give a site a gradient or an asymmetry that the structure's symmetry forbids. Where it makes a site's atoms differ, the largest is given. An NQR line leaves out the hyperfine field of that order, which would split it.", "The remaining notes are on the crystal's structure and ground state.", "r²SCAN can give a metal moments that are too large, or that the real one lacks, and can choose the wrong order."], "caution": "Some of these results are doubtful; see the notes after them.", "values": {"sites": {"Ca": {"Vzz_1e21_V_per_m2": 3.23, "asymmetry": 0.0, "isotope": "43Ca", "quadrupole_coupling_size_MHz": 3.18, "highest_NQR_line_MHz": 0.682}, "La": {"Vzz_1e21_V_per_m2": 10.7, "asymmetry": 0.39, "isotope": "139La", "quadrupole_coupling_size_MHz": 53.4, "highest_NQR_line_MHz": 11.3}, "In": {"Vzz_1e21_V_per_m2": -5.28, "asymmetry": 0.06, "Vzz_axis": "at right angles to c", "isotope": "115In", "quadrupole_coupling_size_MHz": 98.6, "highest_NQR_line_MHz": 16.4}}}, "structure": {"cell": {"a": 8.631, "c": 4.538}, "sites": [["Ca", "2a", 0, 0, 0], ["La", "4h", 0.1727, 0.6727, 0.5], ["In", "4g", 0.3768, 0.8768, 0]], "relaxed_in": "r²SCAN", "starting_structure": "a calculated one from the Alexandria database"}, "ground_state": {"method": "r²SCAN", "program": "dft", "energy_above_hull_meV_per_atom": 49, "magnetic_order": "ferromagnetic", "kind_of_order_is_decided_in_this_method": false}, "notes_on_the_results": {"notes": ["Among the atoms of In, Vzz lies along 2 different directions.", "By Löwdin's projections, In's p orbital along the axis of Vzz holds 0.98 electrons, and the two across it 0.80 each on average. These counts move charge from anions to cations, so they compare only between sites with like neighbours, and to about 0.03 electron. In our tests an imbalance of under 0.2 electron followed the gradient poorly.", "At Ca and La, a coarser mesh of k-points may change the gradient by up to a quarter, or by 0.04 × 10²¹ V/m² where it is small."]}, "run_times": {"this_property": ["r²SCAN single point with electric field gradients, 2 runs (10 atoms, spin-polarised): 52 s (576 k-points) and 83 s (1,152 k-points) on 16 vCPUs (AMD EPYC).", "r²SCAN single point (10 atoms, 252 k-points, spin-polarised): 43 s on 16 vCPUs (AMD EPYC).", "Together these used 47 vCPU-minutes."]}}